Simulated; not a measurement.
{"formula": "Sr2Pd4GaSi3", "space_group": "P-4m2", "property": "optical response and colour of a metal", "method": {"name": "r²SCAN", "program": "dft", "known_error": "In our tests on 21 metals, its reflectance near 633 nm missed the measured one by 4 percentage points in the median, but by 19 to 28 in copper, TiN and AuAl₂, and in an earlier test by 38 in VN."}, "notes": ["The spectrum is that of independent particles, without local fields or spin–orbit coupling. The free electrons' damping isn't calculated, but taken as 0.1 eV. The transitions between bands are smeared by 0.1 eV, and their lifetimes, which would smooth peaks and dips, are left out.", "A reflectance is a flat surface's at normal incidence, and the colour is that of its mirror reflection in daylight. They and ε are means over polarisations. The film is free-standing and has that mean ε, and the sunlight is AM1.5G. The sphere is far smaller than the wavelength, and a value for a range is a mean over photon energy. The dip is the lowest clear local minimum from 390 to 750 nm, and its place is only rough.", "The lowest plasmon is taken as the first energy at which ε₁ rises through zero with an ε₂ under 2, or under 5 if that zero is sharp. The strongest peak of energy loss can lie far higher. Over 8 eV ε₁ often grazes zero, so the plasmon can be many eV wide, and another zero could have counted. Its energy hasn't been tested against measurement."], "values": {"unscreened_plasma_energy_of_free_electrons_eV": 4.81, "least_unscreened_plasma_energy_over_polarisations_eV": 3.73, "polarisation_of_plasmon_and_onset": "across c", "lowest_plasmon_eV": 13.13, "interband_onset_eV": null, "reflectance_percent": {"450 nm": 56, "550 nm": 71, "633 nm": 70, "650 nm": 69}, "permittivity_at_633_nm": {"ε1": -13, "ε2": 14}, "dip_in_reflectance": {"wavelength_nm": 670, "reflectance_percent": 68}, "interband_ε2": {"0.5 eV": 84, "0.75 eV": 52, "1 eV": 36, "1.25 eV": 22, "1.5 eV": 17, "2 eV": 12, "3 eV": 3.8, "5 eV": 5.5}, "plasmonic_quality_−ε1/ε2_at_633_nm": 0.93, "colour_CIELAB": {"L*": 87, "a*": -4, "b*": 12, "C*": 13}, "sunlight_absorbed_by_an_opaque_piece_percent": 30, "daylight_through_a_10_nm_film_percent": 40, "width_of_hyperbolic_range_eV": 0.0, "absorption_of_a_small_sphere_in_water_um2_per_um3": {"400 to 700 nm": 38, "700 to 1350 nm": 4.6}, "mean_interband_ε2_from_800_to_2500_nm": 38}, "structure": {"cell": {"a": 4.334, "c": 10.015}, "sites": [["Sr", "2g", 0, 0.5, 0.2508], ["Pd", "1a", 0, 0, 0], ["Pd", "1b", 0.5, 0.5, 0], ["Pd", "2g", 0, 0.5, 0.6314], ["Ga", "1c", 0.5, 0.5, 0.5], ["Si", "1d", 0, 0, 0.5], ["Si", "2g", 0, 0.5, 0.8798]], "relaxed_in": "r²SCAN", "starting_structure": "a calculated one from the Alexandria database"}, "ground_state": {"method": "r²SCAN", "program": "dft", "energy_above_hull_meV_per_atom": 20, "magnetic_order": "none"}, "notes_on_the_results": {"notes": ["The free electrons' plasma energy is 4.81 eV (5.3 across c and 3.7 along c). The plasmon is given for light polarised across c, where the crystal conducts best. That polarisation's ε₁ first rises through zero at 3.89 eV, but with an ε₂ of 5.0 that is too damped to count as a plasmon. The lowest zero that is sharp, or has little loss, is the plasmon at 13.13 eV.", "Up to 8 eV, the mean ε₂ of the transitions between bands has a local peak of 6.0 at 5.5 eV. For light polarised across c, the ε₂ of the transitions between bands is already over 1 at 0.3 eV, the lowest energy that is looked at, so no onset is given. A clear window, in which it stays under 1 just above the plasmon, is looked for only where the plasmon lies under 5 eV.", "At 633 nm, depending on the polarisation, it reflects 70% across c and 72% along c, a contrast of 2 points.", "Between 0.5 and 5 eV, a small sphere of it in water absorbs with its most prominent peak at 2.86 eV, where its cross-section for each volume is 78 μm² per μm³ and ε is −3.4 + 2.9i for the polarisation that absorbs most. The sphere's plasmon needs ε₁ near −3.5 and a small ε₂.", "From 5.86 eV to 6.98 eV, ε₁ is negative for one polarisation and positive for another, and that is the widest of several such stretches. But to count as hyperbolic it has to be larger in size than ε₂ in both, and no such range is 0.05 eV wide. Within that stretch it comes nearest at 6.01 eV, where ε is 0.61 + 5.4i across c and −0.66 + 6.0i along c."]}, "run_times": {"this_property": ["r²SCAN single point with independent-particle optics (10 atoms, 294 k-points, 147-point k-mesh for the optics, 148 bands, k·p interpolation between the k-points): 1.7 min on 4 vCPUs (AMD EPYC)."]}}